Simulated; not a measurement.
{"formula": "CsIn2NpI6", "space_group": "R3", "property": "orbital make-up of the electronic states", "method": {"name": "r²SCAN+U (U = 1 eV on Np), with Löwdin's projections of the states", "program": "dft", "known_error": "We haven't tested it with a U on an f shell, and without a U another choice of orbitals often changes a share by 10 to 60% of itself, and typically moves a centre by 0.1 eV, or by 0.3 for an early metal's d and 0.7 for a metal's p."}, "notes": ["The DFT code projects the states on free atoms' orbitals, made orthogonal by Löwdin's method, and our own script averages over energy, so counts and shares are approximate.", "A shell's centre is the mean energy of the middle 80% of its filled states, over all its element's atoms, and its marks are the means around their 10% and 90% points. Its count includes its share of the bonds, so a formally empty shell has one too.", "Energies are from the valence-band top, and states are counted down to −12 eV, or −17 for Cs 5p, In 5s, In 5p, Np 6d and I 5p. A shell may have gaps between its marks, so its centre is a mean and needn't be a level. Weight in a distant band can pull a mark far out, and the centre too.", "The U lowers the filled states of the shell that it acts on and raises the empty ones, so these figures depend on its size.", "In reality the 5f states of Np are much changed by spin–orbit coupling and by correlation, which are left out, so their figures are only a rough guide.", "The shares of the highest filled and the lowest empty state are means over any states that are degenerate with them. Those within 0.3 eV can differ, since a flatter band nearby can outweigh that state.", "The rest of the states lies in shells that aren't named, such as most elements' outer s, or in no orbital, as between the atoms. Most metals' empty p shells aren't projected on, so their neighbours' counts and shares take in part of that weight.", "The empty d shell of Cs isn't projected on, so the other atoms' shares take in part of that weight.", "The d shell of Np is wide enough to take in part of the neighbours' states, so its weight in the filled states can be too high.", "These states are calculated without spin–orbit coupling, which would split Cs 5p, I 5p and In 5p.", "The remaining notes are on the crystal's structure and ground state.", "The ground state's moments on neptunium are the spins alone, without the orbital moments that spin–orbit coupling brings. The real moments on neptunium, and their order, may be quite different, or they may vanish.", "r²SCAN+U can choose the wrong magnetic order, or give one to a crystal that really has none."], "caution": "The crystal's structure or ground state is in some doubt; see the notes after the results.", "structure": {"cell": {"a": 8.704, "c": 23.359}, "sites": [["Cs", "3a", 0, 0, 0], ["In", "3a", 0, 0, 0.1934], ["In", "3a", 0, 0, 0.7097], ["Np", "3a", 0, 0, 0.5187], ["I", "9b", 0.0415, 0.3615, 0.1113], ["I", "9b", 0.0863, 0.725, 0.2722]], "relaxed_in": "r²SCAN+U (U = 1 eV on Np)", "starting_structure": "a calculated one from the Alexandria database"}, "values": {"filled_shells": {"Cs 5p": {"electrons_per_atom": 6.0, "centre_eV": -8.55, "lower_mark_eV": -8.6, "upper_mark_eV": -8.5}, "In 5s": {"electrons_per_atom": 1.9, "centre_eV": -3.01, "lower_mark_eV": -4.7, "upper_mark_eV": -0.5}, "In 5p": {"electrons_per_atom": 0.9, "centre_eV": null, "lower_mark_eV": null, "upper_mark_eV": -1.6}, "Np 6d": {"electrons_per_atom": 1.8, "centre_eV": null, "lower_mark_eV": null, "upper_mark_eV": -1.6}, "Np 5f": {"electrons_per_atom": 4.2, "centre_eV": -1.09, "lower_mark_eV": -2.1, "upper_mark_eV": -0.7}, "I 5p": {"electrons_per_atom": 5.3, "centre_eV": -2.22, "lower_mark_eV": -3.4, "upper_mark_eV": -1.2}}, "shares_within_0.3_eV_of_the_valence_band_top_percent": {"I 5p": 49, "In 5s": 37, "Np 5f": 5, "Np 6d": 5, "In 5p": 2, "the rest": 1}, "shares_within_0.3_eV_of_the_conduction_band_bottom_percent": {"Np 5f": 95, "I 5p": 2, "In 5p": 1, "the rest": 1}, "shares_of_the_highest_filled_state_percent": {"I 5p": 49, "In 5s": 38, "Np 5f": 6, "Np 6d": 5, "In 5p": 1, "the rest": 1}, "shares_of_the_lowest_empty_state_percent": {"Np 5f": 93, "In 5p": 3, "I 5p": 2, "Np 6d": 1, "the rest": 2}, "other_spins_edge_below_the_valence_band_top_eV": 0.07, "other_spins_edge_above_the_conduction_band_bottom_eV": 0.7, "top_and_bottom_have_opposite_spins": false}, "ground_state": {"method": "r²SCAN+U", "program": "dft", "energy_above_hull_meV_per_atom": 40, "magnetic_order": "ferromagnetic", "kind_of_order_is_decided_in_this_method": false}, "notes_on_the_results": {"notes": ["Part of In 5p lies far down, among the s bands, which pull its lower mark down to −12.4 eV, and can pull its centre too, which comes out at −3.78 eV, so neither is given as a value.", "Part of Np 6d lies far down, among the s bands, which pull its lower mark down to −12.3 eV, and can pull its centre too, which comes out at −3.64 eV, so neither is given as a value.", "The highest energy at which Cs 5p holds most of the states is −8.53 eV, and the next band begins 3.55 eV above that.", "The remaining notes are on the crystal's structure and ground state.", "The magnetic order is undecided, since the lowest states are too close to rank with confidence. The spins lie 8.7 Å or more apart and hardly couple, so they would be paramagnetic at all but the lowest temperatures.", "The electrons with a U may settle in several states, and this is the lowest that a search found in this cell."]}, "run_times": {"this_property": ["r²SCAN+U single point with density of states (10 atoms, 4×4×4 k-mesh, 8×8×8 k-mesh for the density of states, spin-polarised): 3.4 min on 16 vCPUs (Intel Xeon)."]}}